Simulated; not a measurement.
{"formula": "BiSb2Se4", "space_group": "Cmcm", "property": "electric field gradients and quadrupole couplings", "method": {"name": "r²SCAN+rVV10", "program": "dft", "known_error": "In our tests on 74 crystals, 83 quadrupole couplings of various elements lay typically 10% from the measured ones, and within 25% four times in five, though small ones can be far off."}, "notes": ["The gradients are for atoms at rest. Vzz is the tensor's principal value of largest size. A coupling is the size of eQVzz/h, for the isotope's tabulated quadrupole moment Q (Stone, IAEA, INDC(NDS)-0833, 2021, and for Bi arXiv:2503.19488). A site's number counts its element's sites in the structure's order. The gradients are calculated with harder PAW data than usual, which can change the gradients at elements other than Bi by about a tenth.", "Spin–orbit coupling is left out, which can move the gradients at and beside Bi and Sb. In our tests it moved some heavy elements' by next to nothing, and Bi's in Bi₂Se₃ by over half."], "caution": "Some of these results are doubtful; see the notes after them.", "values": {"sites": {"Bi": {"Vzz_1e21_V_per_m2": -47.6, "asymmetry": 0.12, "Vzz_axis": "along c", "isotope": "209Bi", "quadrupole_coupling_size_MHz": 486, "highest_NQR_line_MHz": 80.9}, "Sb": {"Vzz_1e21_V_per_m2": 7.24, "asymmetry": 0.58, "isotope": "121Sb", "quadrupole_coupling_size_MHz": 95.0, "highest_NQR_line_MHz": 26.9}, "Se1": {"Vzz_1e21_V_per_m2": -28.4, "asymmetry": 0.13}, "Se2": {"Vzz_1e21_V_per_m2": -5.54, "asymmetry": 0.49}, "Se3": {"Vzz_1e21_V_per_m2": -6.12, "asymmetry": 0.18}}}, "structure": {"cell": {"a": 4.134, "b": 13.321, "c": 13.884}, "sites": [["Bi", "4c", 0, 0.0999, 0.25], ["Sb", "8f", 0, 0.3641, 0.0577], ["Se", "4a", 0, 0, 0], ["Se", "4c", 0, 0.456, 0.25], ["Se", "8f", 0, 0.2718, 0.6217]], "relaxed_in": "r²SCAN+rVV10", "starting_structure": "a calculated one from the Alexandria database"}, "ground_state": {"method": "r²SCAN+rVV10", "program": "dft", "energy_above_hull_meV_per_atom": 106, "magnetic_order": "none"}, "notes_on_the_results": {"notes": ["By Löwdin's projections, Bi's p orbital along the axis of Vzz holds 1.00 electrons, and the two across it 0.75 each on average. These counts move charge from anions to cations, so they compare only between sites with like neighbours, and to about 0.03 electron. In our tests such counts followed large changes of a gradient, but not always those of about 10%.", "At Sb, Se1, Se2 and Se3, a coarser mesh of k-points may change the gradient by up to a quarter, or by 0.04 × 10²¹ V/m² where it is small."]}, "run_times": {"this_property": ["r²SCAN+rVV10 single point with electric field gradients, 2 runs (14 atoms, 800 eV cutoff): 49 s (240 k-points) and 91 s (576 k-points) on 16 vCPUs (AMD EPYC).", "r²SCAN+rVV10 single point (14 atoms, 240 k-points): 25 s on 16 vCPUs (AMD EPYC).", "Together these used 44 vCPU-minutes."]}}